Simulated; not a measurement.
{"film": "amorphous InGaZnO₄ of low density (5.53 g/cm³)", "defect": "one F in place of an O", "series": "F atoms in place of O in amorphous InGaZnO₄ of low density (5.53 g/cm³), from site to site", "method": "Plane-wave PAW DFT in our DFT code, at the one k-point (¼, ¼, ¼) and at the film's own fixed lattice. r²SCAN found the structures, with the middle of a smooth cutoff at 330 eV in the searches and then at 540 eV. HSE06, DD-PBE0 and HISS are single points at those structures, at 510 eV. DD-PBE0 has 1/ε∞ = 0.292 of exact exchange, by the film's calculated ε∞, and HISS is a double range-separated hybrid. An even number of electrons was relaxed without spin, and then tested for a lower magnetic state in r²SCAN, but not in the hybrids. \"HSE06, relaxed\" is no single point, but has each structure converged again in HSE06. At each charge DFT relaxed starting structures about the site. Where a first round of those gave a form of the wanted sort, with an even number of electrons, a learned potential proposed more. The lowest form of that sort was taken, which needn't be the lowest in the cell. Where hops were searched, it then settled, step by step, into any lower minimum that it reaches with its charge kept, either over less than 0.2 eV or, if that minimum is no hop away, by a way no higher than its lowest hop. The film wasn't annealed about it. At +1 it's the ion F⁻ at the chosen O's site, or within 2.5 Å of it. At −1, r²SCAN searched for a form that traps two further electrons on metals, of which one lies within 4.2 Å of that site or of the ion. Where there is none, or the level (+1/−1) lies over the conduction edge, it's a shallow donor as far as this search shows, and any such trap is at most metastable. Its starts had the ion at or beside its site, so that form and level are for an ion that has had no time to diffuse away. Parting into a neutral vacancy and a distant ion is often lower, and is estimated apart, where both were calculated. That adds the vacancy's formation energy to that of the added ion that is its cell's lowest in r²SCAN, with no interaction or barrier. Charge 0 wasn't searched, since all three traps of one electron that we tested gave it to the band in a larger cell. A formation energy has the Fermi level at the same method's conduction edge, counts F from ½F₂ and O from ½O₂ at rest, and has Kumagai and Oba's correction for a charge's images. A level (q/q′) is the Fermi level at which those charges' lowest forms tie. Unless they say otherwise, levels are counted from the same method's conduction edge in the perfect cell, with its atoms at rest, so a positive one is in the band. The valence edge is that cell's highest filled level, and a level under it means that the holes would rather be in the band. Two charges' forms may lie at different places, and what is calculated from both then includes the energy of that move. The edges are from a 2×2×2 mesh through Γ. Electrons that spread over more than a quarter of the atoms are the band's, and give no value. Atoms' charges and spins, lengths and harmonic wavenumbers are r²SCAN's, the last with all but the defect's own atoms held. A free energy adds the ideal gases, those atoms' modes and an O₂'s spin states, less the chosen O's three modes for each O of the film that those atoms include or replace, and no other change in the film's vibrations or edges. To see whether the glass itself had relaxed, each of r²SCAN's forms was undone and relaxed, which can miss a gain. A form one hop away wasn't, and may include one. It's the end of a hop that was recorded, and others may end lower. In, Ga and Zn count as bonded to O, F or N within 2.65, 2.35 and 2.5 Å, and to Cl within 0.35 more. Two anions are bonded within 2.1 Å, or 2.3 with Cl. A metal's count of O leaves out an added O₂. Its bond to O is broken or made if it passes that length by 0.15 Å on both sides. Coordinates are in Å from the middle of the defect's anions, or from the O that has most of a lone hole, as are a form's distances to the chosen site and to other forms. The film's change leaves out any atom that is added or taken out, with its bonds.", "film's_making": "The film is modelled by 8 cubic, periodic and stoichiometric cells of 168 atoms, with no surface and no hydrogen of their own. A learned potential cooled each from a melt, at 10 K/ps from 1,900 to 700 K, in a swollen box that it then released, which left it less dense, with wider voids. r²SCAN relaxed the cells to zero pressure, though a cube keeps a shear stress of about 1 GPa, and aged them: it put a vacancy (neutral, and +2) or a proton at each O, or a hydride beside each metal atom, relaxed, undid that and relaxed again, and kept any form that was over 0.04 eV lower with no O–O or metal–metal bond. A wider search can still find lower ones. A sputtered or ALD film isn't made so, and its structure may differ.", "known_errors": "At 30 sites of ten such defects in three compositions, r²SCAN's search was repeated with up to twice the starts and other random shakes. Of their 55 forms, 51 kept their energy within 0.05 eV. The other four differed by 0.3 to 0.5 eV (20 to 35% of r²SCAN's mean gap), two each way, so a search can miss a lower form. The two that fell were among the five traps beside F or Cl, so the level (+1/−1) may well be too high, there by 0.15 eV. In cells four times as large, relaxed again in r²SCAN at the lower cutoff and with no new search, 55 formation energies moved by 0.13 eV, and 39 levels by 0.12 (root mean squares; both about 9% of that gap). Those of charged added O, of two holes and of two trapped electrons moved by up to 0.5. At the same structures, 16 r²SCAN levels differed in VASP by 0.04 eV, and 47 formation energies by 0.08 (root mean squares; 3 and 6% of that gap). From each method's conduction edge, 27 two-electron levels of added O, and of N, F or Cl in an O's place, lay on average 0.60 eV higher in r²SCAN than in the RPA with G₀W₀'s edge, and 0.42 higher in HSE06 (20 and 14% of G₀W₀'s gap). DD-PBE0's and HISS's differed from the RPA's by 2 and 4% of it (root mean squares).", "lab_check": "No energy or level of this defect in an amorphous film was compared with a measurement, so those and their trends with composition are unchecked. In crystals, the enthalpies of making ZnF₂ and GaF₃ from their metals' oxides and F₂, with O₂ given off, were compared with measured ones, at 298 K and with r²SCAN's harmonic modes. HSE06's were 2.5% off (0.05 eV for each F; a root mean square), within our bar of 0.2 eV, r²SCAN's and DD-PBE0's 3%, and HISS's 6%. In crystalline In₂O₃ and ZnO, r²SCAN's search found no form that traps further electrons. That agrees with measured films of In₂O₃ and (Mg,Zn)O, in which F is a shallow donor, though most of their F gives no carrier. HSE06's gap of amorphous InGaZnO₄ is 21% under measured ones, and DD-PBE0's and HISS's are 8 to 9% over.", "cell": {"atoms": "In24 Ga24 Zn24 O96", "side_Å": 12.94, "film's_density_g/cm³": 5.53}, "site": "cell 2, site 116 (In2GaZn), an O that was chosen at random, apart from its cell's others", "that_O_in_the_perfect_film": {"its_metals_(and_how_many_O_each_has)": "Zn at 1.82 Å (3 O), Ga at 1.90 Å (4 O), In at 2.21 Å (6 O), In at 2.49 Å (6 O)", "Bader_charge_e": -1.29, "electron's_potential_energy_over_the_mean_at_O_eV": -0.52, "atoms_within_3.5_Å_of_it_xyz": "O 0.00 0.00 0.00; Zn -1.14 -1.30 -0.58; Ga 0.20 0.39 1.85; In 0.90 1.86 -0.78; In 2.08 -1.35 0.20; O 0.69 2.14 1.51; O 1.63 -0.73 2.13; O 2.72 0.64 -0.50; O -1.63 -2.36 1.12; O 2.09 -1.50 -1.89; O -1.13 0.12 3.07; O 0.24 1.56 -2.89; O 0.99 -3.21 0.34"}, "cell's_gap_eV": {"r²SCAN": 1.25, "HSE06": 2.41, "DD-PBE0": 3.51, "HISS": 3.3, "HSE06, relaxed": 2.49}, "calculated_static_permittivity_in_the_correction": 11.0, "charges": [{"charge": "+1", "starting_structures": "22", "it_is": "a fluoride ion", "its_anions": [{"atom": "F", "its_metals_(and_how_many_O_each_has)": "Zn at 1.99 Å (3 O), Ga at 2.00 Å (3 O), In at 2.41 Å (5 O)", "Bader_charge_e": -0.79}], "from_the_chosen_site_Å": 0.15, "film's_change": {"furthest_move": "Zn by 0.79 Å", "move_over_0.5_Å": "2 Zn", "bonds_broken": "1 Zn–O", "bonds_made": "2 Zn–O"}, "atoms_within_3.5_Å_xyz": "F 0.00 0.00 0.00; Zn -0.43 -1.87 -0.53; Ga 0.38 0.43 1.92; In 1.11 1.99 -0.79; O 0.85 2.12 1.44; O 1.72 -0.78 2.06; In 2.46 -1.37 0.24; O 2.83 0.66 -0.47; O -1.44 -2.34 1.16; O -0.99 0.15 3.05; O 2.19 -1.49 -1.85; O 1.05 -3.08 0.30; O 0.43 1.61 -2.84; O -1.86 -2.38 -1.60", "its_own_atoms'_wavenumbers_cm⁻¹": [391, 280, 178], "formation_energy_eV": {"r²SCAN": -0.28, "HSE06": -0.04, "DD-PBE0": 0.39, "HISS": 0.32, "HSE06, relaxed": -0.01}, "of_which_the_images'_correction_in_r²SCAN_eV": 0.11, "to_add_for_a_free_energy_eV": {"against": "1 bar of F₂ and 0.2 bar of O₂", "100 °C": -0.07}}, {"charge": "−1", "starting_structures": "36, of which 21 shared their charge with a band, or had no bond to hold it", "it_is": "a fluoride ion, with two electrons trapped near it", "its_anions": [{"atom": "F", "its_metals_(and_how_many_O_each_has)": "Ga at 1.91 Å (3 O), Zn at 2.08 Å (2 O), In at 2.21 Å (5 O)", "Bader_charge_e": -0.81}], "trapped_electrons": {"of_the_highest_filled_level": "In with 3 O has 24% (and gains 0.83 e), Zn with 2 O has 20% (and gains 0.34 e)", "closest_of_those_metals": "In–Zn at 2.50 Å, against 3.76 in the perfect film"}, "from_the_chosen_site_Å": 0.75, "film's_change": {"furthest_move": "In by 2.19 Å", "move_over_0.5_Å": "1 In, 1 Zn and 1 Ga", "bonds_broken": "3 In–O, 2 Ga–O and 1 Zn–O", "bonds_made": "1 In–O and 2 Zn–O"}, "atoms_within_3.5_Å_xyz": "F 0.00 0.00 0.00; Ga 0.37 0.94 1.62; Zn -1.72 -0.58 -1.02; In 1.99 -0.96 -0.12; O 1.77 -0.19 1.86; O -1.95 -1.85 0.59; O 2.53 1.03 -0.67; O 0.78 -2.73 -0.01; In -1.46 1.80 -1.74; O -1.13 0.60 2.66; O 0.42 2.69 1.29; O 1.86 -0.98 -2.26; Ga -0.59 -2.93 1.25", "its_own_atoms'_wavenumbers_cm⁻¹": [442, 322, 175], "trapped_electrons'_Kohn–Sham_level_from_the_conduction_edge_eV": {"r²SCAN": -0.83, "HSE06": -1.54, "DD-PBE0": -2.54, "HISS": -2.13, "HSE06, relaxed": -1.53}, "formation_energy_eV": {"r²SCAN": 1.17, "HSE06": 0.81, "DD-PBE0": 0.31, "HISS": 0.41, "HSE06, relaxed": 0.78}, "of_which_the_images'_correction_in_r²SCAN_eV": 0.11, "to_add_for_a_free_energy_eV": {"against": "1 bar of F₂ and 0.2 bar of O₂", "100 °C": -0.06}}], "between_the_charges'_forms_in_r²SCAN_Å": {"+1 and −1": 0.8}, "levels_from_the_conduction_edge_eV": {"(+1/−1)": {"r²SCAN": 0.73, "HSE06": 0.43, "DD-PBE0": -0.04, "HISS": 0.04, "HSE06, relaxed": 0.39}}, "stablest_of_these_charges_at_the_conduction_edge,_before_any_hop": {"r²SCAN": "+1", "HSE06": "+1", "DD-PBE0": "−1", "HISS": "+1", "HSE06, relaxed": "+1"}, "those_methods_agree_on_it": false, "formation_energy_of_this_site's_bare_vacancy,_before_any_settling_elsewhere,_by_charge_eV": {"+2": {"r²SCAN": 3.97, "HSE06": 4.22, "DD-PBE0": 5.2, "HISS": 5.26, "HSE06, relaxed": 4.28}, "0": {"r²SCAN": 3.98, "HSE06": 3.82, "DD-PBE0": 3.9, "HISS": 4.24, "HSE06, relaxed": 3.82}}, "energy_of_filling_it_from_½F₂,_with_electrons_at_the_conduction_edge_eV": {"from charge 0 to +1": {"r²SCAN": -4.27, "HSE06": -3.86, "DD-PBE0": -3.51, "HISS": -3.91, "HSE06, relaxed": -3.83}, "from charge +2 to +1": {"r²SCAN": -4.26, "HSE06": -4.26, "DD-PBE0": -4.8, "HISS": -4.93, "HSE06, relaxed": -4.29}}, "if_it_parts_into_that_vacancy_and_a_distant_ion": {"added_ions_compared_in_this_cell": 2, "formation_energy_of_the_lowest_at_−1_eV": {"r²SCAN": -3.38, "HSE06": -3.31, "DD-PBE0": -3.83, "HISS": -3.96, "HSE06, relaxed": -3.34}, "its_sum_with_the_neutral_vacancy's_eV": {"r²SCAN": 0.61, "HSE06": 0.51, "DD-PBE0": 0.07, "HISS": 0.28, "HSE06, relaxed": 0.48}, "that_sum_over_the_searched_form_at_−1_eV": {"r²SCAN": -0.56, "HSE06": -0.31, "DD-PBE0": -0.25, "HISS": -0.13, "HSE06, relaxed": -0.3}, "level_(+1/−1)_with_that_sum,_from_the_conduction_edge_eV": {"r²SCAN": 0.45, "HSE06": 0.27, "DD-PBE0": -0.16, "HISS": -0.02, "HSE06, relaxed": 0.25}}, "notes": ["At charge +1, this is the form into which it settled while its hops were searched, 0.04 eV under the first search's lowest in r²SCAN. ", "At charge −1, the film doesn't go back once the defect is undone, but in r²SCAN stays 1.26 eV over where it began.", "In r²SCAN, HSE06, HISS and relaxed HSE06 it's a shallow donor here, unless the ion can leave its site behind, and this form at −1 is at most metastable."], "note_on_the_runs": "A run of rough relaxations has up to four, with the time of all and the steps of the longest.", "run_times": ["rough r²SCAN relaxations of a search, in our DFT code, 27 runs (168 atoms): 94 to 1,445 s each on 4 vCPUs (AMD EPYC, Intel Xeon).", "relaxations with a learned potential, and not DFT (168 atoms): 5 s on one shared H100.", "r²SCAN relaxation and single point, in our DFT code, 6 runs (168 atoms): 177 to 665 s each on 8 vCPUs (AMD EPYC, Intel Xeon).", "single points in HSE06, DD-PBE0, HISS, with the search for lower states, in our DFT code, 3 runs (168 atoms): 46 to 69 s each on one H100.", "HSE06 relaxation and single point, in our DFT code, 3 runs (168 atoms): 22 to 39 s each on one H100.", "r²SCAN force constants by finite differences, in our DFT code, 4 runs (168 atoms): 190 to 656 s each on 8 vCPUs (AMD EPYC, Intel Xeon).", "the molecule F₂ in each method, with its modes, in our DFT code (2 atoms): 455 s on 8 vCPUs (Intel Xeon).", "the molecule O₂ in each method, in our DFT code (2 atoms): 229 s on 8 vCPUs (AMD EPYC).", "rough r²SCAN relaxations of a search, in our DFT code (168 atoms): 52 s on 8 vCPUs (Intel Xeon).", "single points in HSE06, DD-PBE0, HISS, with the search for lower states, in our DFT code (168 atoms): 53 s on one H200.", "HSE06 relaxation and single point, in our DFT code (168 atoms): 19 s on one H200.", "single points in r²SCAN, HSE06, DD-PBE0, HISS, with the search for lower states, in our DFT code (168 atoms): 119 s on one H200.", "single points in HSE06, with the search for lower states, in our DFT code (168 atoms): 36 s on one H200."]}